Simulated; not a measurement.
{"formula": "Sc2TiRh3", "space_group": "P4/mmm", "property": "electric field gradients and quadrupole couplings", "method": {"name": "r²SCAN", "program": "dft", "known_error": "In our tests on 74 crystals, 83 quadrupole couplings of various elements lay typically 10% from the measured ones, and within 25% four times in five, though small ones can be far off."}, "notes": ["The gradients are for atoms at rest. Vzz is the tensor's principal value of largest size. A coupling is the size of eQVzz/h, for the isotope's tabulated quadrupole moment Q (Stone, IAEA, INDC(NDS)-0833, 2021). A site's number counts its element's sites in the structure's order."], "caution": "Some of these results are doubtful; see the notes after them.", "values": {"sites": {"Sc": {"Vzz_1e21_V_per_m2": -1.16, "asymmetry": 0.0, "Vzz_axis": "along c", "isotope": "45Sc", "quadrupole_coupling_size_MHz": 6.15, "highest_NQR_line_MHz": 1.32}, "Ti": {"Vzz_1e21_V_per_m2": 0.23, "asymmetry": 0.0, "isotope": "49Ti", "quadrupole_coupling_size_MHz": 1.37, "highest_NQR_line_MHz": 0.293}, "Rh1": {"Vzz_1e21_V_per_m2": 5.57, "asymmetry": 0.0}, "Rh2": {"Vzz_1e21_V_per_m2": -0.58, "asymmetry": 0.0}}}, "structure": {"cell": {"a": 3.122, "c": 9.85}, "sites": [["Sc", "2g", 0, 0, 0.3319], ["Ti", "1a", 0, 0, 0], ["Rh", "1d", 0.5, 0.5, 0.5], ["Rh", "2h", 0.5, 0.5, 0.1515]], "relaxed_in": "r²SCAN", "starting_structure": "a calculated one from the Alexandria database"}, "ground_state": {"method": "r²SCAN", "program": "dft", "energy_above_hull_meV_per_atom": 18, "magnetic_order": "none"}, "notes_on_the_results": {"notes": ["At Ti, Rh1 and Rh2, a coarser mesh of k-points may change the gradient by up to a quarter, or by 0.04 × 10²¹ V/m² where it is small."]}, "run_times": {"this_property": ["r²SCAN single point with electric field gradients (6 atoms, 4,056 k-points): 10 s on 16 vCPUs (AMD EPYC).", "r²SCAN single point with electric field gradients (6 atoms, 1,936 k-points): 23 s on 4 vCPUs (AMD EPYC).", "Together these used 4.2 vCPU-minutes."]}}